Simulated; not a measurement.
{"formula": "ZnIn2S4", "space_group": "P-3m1", "property": "large polarons", "method": {"name": "r²SCAN+rVV10, by Fröhlich's model and Feynman's solution of it, from the band masses, the Born charges and the vibrations at Γ, with the response to a field in r²SCAN", "program": "dft", "known_error": "In our tests on six simple semiconductors and halides, the electrons' coupling lay within 20% of the value that follows from measurements in five (listed by Devreese, arXiv:cond-mat/0004497) and was half of it in CuCl (whose measured phonon we took from memory), and holes, edges of d or f bands and compounds of Pb, Bi or Po weren't tested."}, "notes": ["Spin–orbit coupling is left out. Where an edge is made of the levels of In, other than s levels, it can change that carrier's mass severalfold, and the other values change with the mass.", "Masses are in electron masses, at the polar phonons' energy from each band edge, and α is the Fröhlich coupling. The model leaves out short-range forces, which can trap a carrier whatever its α.", "Here k is in the reciprocal vectors of the cell that is given."], "caution": "Some of these results are doubtful; see the notes after them.", "values": {"electron_frohlich_coupling": 0.671, "electron_polaron_binding_meV": 22, "electron_polaron_mass_m_e": 0.27, "hole_frohlich_coupling": null, "hole_polaron_binding_meV": null, "hole_polaron_mass_m_e": null, "mean_longitudinal_polar_phonon_meV": 32}, "structure": {"cell": {"a": 3.883, "c": 24.776}, "sites": [["Zn", "2d", "1/3", "2/3", 0.0421], ["In", "2c", 0, 0, 0.2316], ["In", "2d", "1/3", "2/3", 0.6068], ["S", "2d", "1/3", "2/3", 0.1835], ["S", "2d", "1/3", "2/3", 0.4388], ["S", "2d", "1/3", "2/3", 0.703], ["S", "2d", "1/3", "2/3", 0.9384]], "relaxed_in": "r²SCAN+rVV10", "starting_structure": "a calculated one from the Materials Project"}, "ground_state": {"method": "r²SCAN+rVV10", "program": "dft", "energy_above_hull_meV_per_atom": 83, "magnetic_order": "none"}, "notes_on_the_results": {"notes": ["ε∞ is 6.11 and ε₀ is 10.5, and 1/ε∞ − 1/ε₀, as a mean over directions, is 0.0677. The longitudinal polar modes that screen most lie between 18 and 43 meV.", "Electrons, at Γ: the conductivity mass is 0.24, and α uses ⟨√m⟩² = 0.22. Summed over the polar modes, α is 0.67, and with a mean phonon of 32 meV the length √(ħ/2mω) is 22.9 Å. The polaron is bound by 21.9 meV, and its mass is 0.27.", "Holes, at a point near k = (0.09, 0.09, 0): the conductivity mass is 2.8, and α uses ⟨√m⟩² = 3.6. Summed over the polar modes, α is 2.60, and with a mean phonon of 32 meV the length √(ħ/2mω) is 5.8 Å. The polaron is bound by 87.2 meV, and its mass is 5.6. With the band's anisotropy, the coupling adds to the polaron's mass, to first order, as α = 3.43 would in a round band. By direction and band, the masses run from about 1.4 to 13 or more, so one mass stands for them only roughly. So heavy a carrier, with so short a length, may really be a small polaron, which this model doesn't describe. The conductivity mass and the polaron's mass are unsure, since they depend on how the band is interpolated and averaged between the calculated directions. The band is no ellipsoid, and by a rough estimate its warping could change the polaron's mass by over a fifth. None of these numbers for the holes counts as a value, since in r²SCAN+rVV10 another valley at a point near k = (0, 0, 0.02), or a flat stretch of the band, lies within 0.05 eV of their edge, and the model leaves that out.", "Each band within 0.12 eV of an edge is calculated out to 0.4 Å⁻¹ from it, and interpolated smoothly between the calculated directions. The conductivity mass is from the carriers' mean squared speed in those bands, by Boltzmann's weights. Their kT is set to two fifths of the phonons' energy, so that a parabolic band's current would be carried at that energy.", "For the coupling and the range of masses, a band is taken as a parabola in each direction, which understates α and the polaron's mass where it flattens further out. Where it doesn't reach the phonons' energy, the parabola is fitted where it comes nearest to that, and is rough. In the coupling, a split-off band counts by its Boltzmann factor at 300 K, or is left out if it's over 0.04 eV away and flat in some direction. A polaron's mass is the conductivity mass times the factor that Feynman's whole solution gives for the ellipsoid that best fits its band.", "The lowest vibration at Γ, at 17 cm⁻¹, is too near zero to tell whether the crystal would distort.", "With so narrow a calculated gap, ε∞ and a light band's mass can be far off, and the polarons' values with them.", "The remaining notes are on the crystal's structure and ground state.", "The crystal's relaxation moved far from the starting structure.", "The crystal lies 83 meV per atom above another structure of this formula, one from the Materials Project in space group Fd-3m.", "At its size, the gap in r²SCAN+rVV10 is typically 20 to 40% too narrow, by our tests, and can be under half the real one."]}, "run_times": {"this_property": ["r²SCAN+rVV10 finite-difference Γ-point phonons with their ground state (14 atoms, 144 k-points): 1.9 min on 16 vCPUs (AMD EPYC).", "r²SCAN DFPT permittivity and Born charges with their ground state (14 atoms, 144 k-points, 441-point k-mesh for the density and further k-points of its own for the field's response): 1.9 min on 16 vCPUs (AMD EPYC).", "r²SCAN+rVV10 single point with band energies, 3 runs (14 atoms, 144 k-points): from 7 s (bands at 12 k-points) to 21 s (bands at 197 k-points) on 16 vCPUs (AMD EPYC), summing to 41 s.", "r²SCAN+rVV10 single point with band energies, 6 runs (14 atoms, 144 k-points): from 18 s to 57 s (both of those: bands at 1 k-point) on 4 vCPUs, summing to 2.7 min.", "Together these used 81 vCPU-minutes."]}}